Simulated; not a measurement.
{"formula": "Y3Al5O12", "space_group": "Ia-3d", "property": "the optical frequencies, with the atoms that move in each", "method": {"name": "lattice dynamics at Γ, starting from the crystal as relaxed in LDA", "program": "our DFT code", "run_in": "LDA", "as_run": ["Our DFT code calculated the vibrations at Γ by perturbation theory in LDA, for the relaxed crystal."], "in_general": "The harmonic frequencies at the zone centre of the primitive cell are calculated in the ground state's own method and magnetic order, for a metal or an insulator. They leave out the longitudinal shift, anharmonicity and the rest of the zone, so they can't show that a crystal is stable. Against 15 or more crystals' measurements, r²SCAN's and HSE06's highest frequency was typically 2 or 3% off, more if soft. Our DFT code gives the force constants, or VASP the forces on displaced atoms, from which our own scripts take them. The scripts impose the crystal's symmetry and the acoustic sum rule, and find the modes."}, "notes": ["Our DFT code calculated the vibrations at Γ by perturbation theory in LDA, for the relaxed crystal."], "values": {"lowest_optical_vibration_at_Γ_in_cm⁻¹": 122, "highest_vibration_at_Γ_without_the_longitudinal_shift_in_cm⁻¹": 868}, "structure": {"cell": {"a": 11.879}, "sites": [["Y", "24c", 0.125, 0, 0.25], ["Al", "16a", 0, 0, 0], ["Al", "24d", 0.375, 0, 0.25], ["O", "96h", 0.0304, 0.0516, 0.6488]], "relaxed_in": "LDA", "starting_structure": "a measured one from the Crystallography Open Database"}, "notes_on_the_results": {"notes": ["Optical vibrations at Γ in cm⁻¹, each with the element that has the largest share of its kinetic energy: 122 (×3, 81% Y), 135 (×3, 85% Y), 143 (×3, 93% Y), 147 (×3, 92% Y), 150 (×3, 91% Y), 160 (×2, 67% Y), 164 (×3, 61% Y), 169 (50% Y), 174 (×3, 36% Al), 175 (75% Y), 187 (×3, 67% Y), 218 (×2, 61% Y), 219 (×3, 78% Y), 220 (×3, 39% Al), 221 (×3, 48% Y), 222 (×3, 44% Al), 243 (×3, 49% O), 259 (×2, 38% Al), 259 (×3, 62% O), 263 (×3, 42% O), 264 (61% O), 274 (×3, 65% Al), 282 (×3, 46% O), 292 (×3, 59% O), 295 (×3, 81% O), 306 (×3, 93% O), 310 (×3, 74% O), 317 (56% O), 318 (×2, 100% O), 327 (×3, 47% Al), 329 (×3, 56% O), 335 (85% O), 337 (×2, 55% Al), 340 (×2, 74% O), 357 (×3, 68% O), 363 (×3, 84% O), 365 (×2, 88% O), 368 (×3, 54% O), 370 (×3, 70% O), 371 (100% O), 380 (×3, 76% O), 382 (×3, 92% O), 384 (×3, 77% O), 388 (86% O), 388 (×3, 65% O), 397 (56% Al), 398 (×2, 82% O), 407 (×3, 93% O), 408 (×3, 83% O), 422 (60% O), 434 (×3, 71% O), 438 (×3, 55% O), 438 (×3, 70% O), 441 (×2, 58% Al), 442 (×2, 78% O), 443 (71% O), 444 (×3, 92% O), 454 (×3, 54% Al), 465 (×3, 93% O), 471 (×3, 50% O), 474 (82% Al), 478 (×3, 66% Al), 507 (×3, 92% O), 509 (70% O), 514 (×2, 85% O), 515 (×3, 58% Al), 521 (×2, 79% O), 525 (×2, 86% O), 531 (×3, 92% O), 535 (×3, 96% O), 552 (100% O), 561 (×3, 58% O), 561 (×3, 68% O), 578 (×3, 70% O), 588 (×3, 83% O), 605 (×2, 75% O), 648 (69% O), 693 (×3, 66% O), 704 (×3, 66% O), 705 (×3, 66% O), 708 (×3, 73% O), 712 (×2, 100% O), 726 (×3, 93% O), 732 (×3, 60% O), 734 (×3, 66% O), 754 (×2, 84% O), 755 (×3, 70% O), 758 (98% O), 765 (×2, 59% O), 768 (×2, 54% O), 780 (100% O), 785 (×3, 81% O), 794 (×3, 78% O), 795 (×3, 65% O), 849 (68% O), 860 (×3, 67% O), 868 (59% O). In a polar crystal these are the transverse frequencies.", "Each element's frequency in cm⁻¹, if one of its atoms moved in every primitive cell, all in step, with the other atoms held, as a root mean square over sites and directions: Y 221, Al 494 and O 517. The root mean square of all the frequencies at Γ, with the three acoustic ones as zero, is 478 cm⁻¹."]}, "run_times": {"this_calculation": ["Our DFT code, LDA DFPT Γ-point phonons with their ground state (80 atoms, 3×3×3 k-mesh): 1.8 min on 16 vCPUs (AMD EPYC)."]}}